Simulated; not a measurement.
{"formula": "RhPd3Sb2", "space_group": "C2/m", "property": "Bader charges", "method": {"name": "r²SCAN, with Bader's analysis of the density", "program": "our DFT code", "known_error": "In our tests on over 100 crystals, our DFT code's and VASP's mean charges of an element differed by 0.01 e in the median, and by about 0.3 e at most, in perchlorates, where our DFT code's match a calculation with all the electrons."}, "notes": ["A Bader charge is not an oxidation state: in a salt it's usually smaller, and in an alloy it also counts how the atoms share the space.", "Our own script averages the atoms' charges, and gives any maximum of the density on a bond between two like atoms of a non-metal or metalloid to those atoms.", "Electrons between the atoms, as in an electride, count as an atom's unless the density has a maximum there.", "The values leave out spin–orbit coupling."], "structure": {"cell": {"a": 13.11, "b": 3.885, "c": 4.161, "beta": 99.57}, "sites": [["Rh", "2a", 0, 0, 0], ["Pd", "2d", 0, 0.5, 0.5], ["Pd", "4i", 0.163, 0, 0.6071], ["Sb", "4i", 0.3572, 0, 0.9099]], "relaxed_in": "r²SCAN", "starting_structure": "a calculated one from the Alexandria database"}, "values": {"mean_charges_e": {"Rh": -0.3, "Pd": -0.25, "Sb": 0.53}, "mean_basin_volumes_Å3": {"Rh": 16.0, "Pd": 17.1, "Sb": 18.6}}, "ground_state": {"method": "r²SCAN", "program": "our DFT code", "energy_above_hull_meV_per_atom": 115, "magnetic_order": "none"}, "run_times": {"this_property": ["Our DFT code, r²SCAN single point with Bader charges (6 atoms, 972 k-points): 48 s on 4 vCPUs (Intel Xeon)."]}}